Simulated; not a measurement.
{"formula": "AlCrO4", "space_group": "Cmmm", "property": "orbital make-up of the electronic states", "method": {"name": "r²SCAN+U (U = 1 eV on Cr), with Löwdin's projections of the states", "program": "our DFT code", "known_error": "In our tests on eleven compounds of Cr to Ni, VASP's U, which acts on other orbitals than our DFT code's, gave the d states 1 to 9 points more of the valence edge, in one made the lowest empty state another band's, and moved the d states' centre up by up to 0.4 eV and the anion's p down by up to 0.6 in the five where those were compared, while another choice of orbitals often changes a share by 10 to 60% of itself."}, "notes": ["Our DFT code projects the states on free atoms' orbitals, made orthogonal by Löwdin's method, and our own script averages over energy, so counts and shares are approximate.", "A shell's centre is the mean energy of the middle 80% of its filled states, over all its element's atoms, and its marks are the means around their 10% and 90% points. Its count includes its share of the bonds, so a formally empty shell has one too.", "What a shell has below the lowest energy that is counted, as in the 2s bands of N, O and F, is left out, so its count can be short.", "Energies are from the Fermi level, and states are counted down to −12 eV. A shell may have gaps between its marks, so its centre is a mean and needn't be a level. Weight in a distant band can pull a mark far out, and the centre too.", "The U lowers the filled states of the shell that it acts on and raises the empty ones, so these figures depend on its size.", "Densities of states are of both spins, and are converged to about 5%, except beside narrow peaks and in dips. Those at the Fermi level are averaged over about 0.1 eV, so beside a steep edge they take in its tail.", "The rest of the states lies in shells that aren't named, such as most elements' outer s, or in no orbital, as between the atoms. Most metals' empty p shells aren't projected on, so their neighbours' counts and shares take in part of that weight.", "The remaining notes are on the crystal's structure and ground state.", "r²SCAN+U can choose the wrong magnetic order, or give one to a crystal that really has none."], "caution": "The crystal's structure or ground state is in some doubt; see the notes after the results.", "values": {"filled_shells": {"Al 3p": {"electrons_per_atom": 0.6, "centre_eV": -4.66, "lower_mark_eV": -6.5, "upper_mark_eV": -2.1}, "Cr 3d": {"electrons_per_atom": 3.9, "centre_eV": -3.91, "lower_mark_eV": -6.4, "upper_mark_eV": -1.2}, "O 2p": {"electrons_per_atom": 4.9, "centre_eV": -3.38, "lower_mark_eV": -6.1, "upper_mark_eV": -1.1}}, "states_at_the_fermi_level_per_eV_per_atom": 0.19, "mean_states_per_eV_per_atom_in_ranges_from_the_fermi_level": {"−1.5 to 0 eV": 0.49, "−0.3 to 0 eV": 0.09, "0 to 0.3 eV": 0.28, "0 to 1.5 eV": 0.22}, "shares_at_the_fermi_level_percent": {"Cr 3d": 52, "O 2p": 43, "Al 3p": 3, "the rest": 2}, "states_at_the_fermi_level_per_eV_per_atom_of_its_element": {"Al 3p": 0.03, "Cr 3d": 0.58, "O 2p": 0.12}}, "structure": {"cell": {"a": 6.098, "b": 6.255, "c": 2.857}, "sites": [["Al", "2a", 0, 0, 0], ["Cr", "2c", 0.5, 0, 0.5], ["O", "4h", 0.2024, 0, 0.5], ["O", "4i", 0, 0.3034, 0]], "relaxed_in": "r²SCAN+U (U = 1 eV on Cr)", "starting_structure": "a calculated one from the Alexandria database"}, "ground_state": {"method": "r²SCAN+U", "program": "our DFT code", "energy_above_hull_meV_per_atom": 105, "magnetic_order": "ferromagnetic"}, "notes_on_the_results": {"notes": ["Within 1.5 eV of the Fermi level the density of states, per eV and atom and averaged over about 0.1 eV, is highest (0.94) at −1.40 eV. It stays above half of that from −2.08 to −0.73 eV, which reaches beyond those 1.5 eV. Within 1.5 eV of the Fermi level it is lowest (0.031) at the upper end of that range.", "The remaining notes are on the crystal's structure and ground state.", "The electrons with a U may settle in several states, and this is the lowest that a search found in this cell.", "The crystal comes out as a metal with its U, which suits insulators: a U favours moments, and an order of charges or orbitals that would open a gap can be missed."]}, "run_times": {"this_property": ["Our DFT code, r²SCAN+U single point with density of states (6 atoms, 768 k-points, 5,175-point k-mesh for the density of states, spin-polarised): 25 s on 16 vCPUs (AMD EPYC)."]}}